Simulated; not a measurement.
{"formula": "PdPtF6", "space_group": "R-3", "property": "effective masses", "method": {"name": "r²SCAN without spin–orbit coupling or phonons, as the bare bands' conductivity masses, averaged over each edge's carriers at 300 K", "program": "The DFT code and BoltzTraP2 26.3.1"}, "notes": ["A carrier's mass is the harmonic mean over directions.", "The distance to the next band is the least at one k-point, among the states within 0.1 eV of the edge.", "A density-of-states mass is that of one band with both spins which would hold as many carriers.", "Spin–orbit coupling on its heavy atoms can change the masses markedly.", "The moments are held in their order, which a real crystal may have lost at 300 K. Another order, even of nearly the same energy, can halve or double a heavy mass.", "Coordinates of k are in the reciprocal axes of the conventional cell.", "The remaining notes are on the crystal's structure and ground state.", "With spin–orbit coupling a gap in r²SCAN is usually too narrow, so it needn't be nearer the real one than the gap without.", "r²SCAN can choose the wrong magnetic order, or give one to a crystal that really has none."], "caution": "Some of these results are doubtful; see the notes after them.", "values": {"electron_mass_mₑ": 3.1, "electron_masses_by_direction_mₑ": {"in the ab plane": 3.0, "along c": 3.3}, "electron_density_of_states_mass_mₑ": 5.0, "effective_density_of_conduction_states_at_300_K_per_cm3": 2.8e+20, "conduction_bottom_at": "zone-boundary point k = (0, 0.5, 1)", "distance_to_the_next_conduction_band_of_its_spin_eV": 0.09, "distance_to_the_conduction_bottom_of_the_other_spin_eV": 0.9, "hole_mass_mₑ": 3.5, "hole_masses_by_direction_mₑ": {"in the ab plane": 3.7, "along c": 3.2}, "hole_density_of_states_mass_mₑ": 4.2, "effective_density_of_valence_states_at_300_K_per_cm3": 2.2e+20, "valence_top_at": "Γ", "distance_to_the_next_valence_band_of_its_spin_eV": 0.0, "distance_to_the_valence_top_of_the_other_spin_eV": 0.22}, "structure": {"cell": {"a": 5.035, "c": 14.303}, "sites": [["Pd", "3a", 0, 0, 0], ["Pt", "3b", 0, 0, 0.5], ["F", "18f", 0.0102, 0.3193, 0.4206]], "relaxed_in": "r²SCAN", "starting_structure": "a measured one from the Crystallography Open Database"}, "ground_state": {"method": "r²SCAN", "program": "dft", "energy_above_hull_meV_per_atom": 0, "magnetic_order": "ferromagnetic"}, "notes_on_the_results": {"notes": ["Two bands of one spin meet at the valence top.", "The gap of these bands, 1.54 eV, is well under HSE06's, 3.16, so their edges may be other states than the real ones, or have other shapes.", "The remaining notes are on the crystal's structure and ground state.", "Without a U, the gap in r²SCAN of a compound with moments on an open d shell can be several times too narrow."], "on_the_method": {"known_error": "We have no test on magnets or on bands as narrow as its electrons' and holes', whose masses depend strongly on the functional, and whose real carriers often hop as small polarons."}}, "run_times": {"this_property": ["r²SCAN single point with band energies, 5 runs (8 atoms, 432 k-points, spin-polarised): from 6 s (bands at 78 k-points) to 10 s (bands at 320 k-points) on 16 vCPUs (AMD EPYC), summing to 43 s.", "BoltzTraP2, band interpolation and Boltzmann transport (8 atoms, 6 bands, 601 irreducible k-points): 10 s on 4 vCPUs (Intel Xeon).", "Together these used 12 vCPU-minutes."]}}